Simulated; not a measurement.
{"formula": "Ba2Ni(BO3)2", "space_group": "R-3m", "property": "band gap", "method": {"name": "HSE06, without phonons or spin–orbit coupling", "program": "dft", "known_error": "In our tests on 44 magnetic insulators of 3d metals, HSE06 missed the measured gap, mostly an edge of absorption, by 0.7 eV on average, and was usually too wide."}, "notes": ["Whether the gap is direct is judged in the zone of the magnetic cell, which is twice as large as the crystal's primitive cell and folds its bands.", "Excitations within a partly filled d shell can absorb light far below this gap.", "The remaining notes are on the crystal's structure and ground state.", "r²SCAN+U can choose the wrong magnetic order, or give one to a crystal that really has none."], "values": {"band_gap_eV": 5.17, "gap_type": "indirect", "least_direct_gap_eV": 5.26, "sizes_of_the_largest_moments_within_atomic_spheres_μB": {"Ni": 1.76}}, "structure": {"cell": {"a": 5.343, "c": 16.49}, "sites": [["Ba", "6c", 0, 0, 0.2239], ["Ni", "3a", 0, 0, 0], ["B", "6c", 0, 0, 0.4096], ["O", "18h", 0.1498, 0.8502, 0.5901]], "relaxed_in": "r²SCAN+U (U = 2.4 eV on Ni)", "starting_structure": "a calculated one from the Open Quantum Materials Database"}, "ground_state": {"method": "r²SCAN+U", "program": "dft", "energy_above_hull_meV_per_atom": 5, "band_gap_eV": 3.86, "magnetic_order": "antiferromagnetic"}, "run_times": {"this_property": ["HSE06 single point with band energies (22 atoms, 18 k-points, bands at 10 k-points, spin-polarised): 45 s on 16 vCPUs (AMD EPYC)."]}}